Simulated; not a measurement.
{"material": "amorphous Ge₄₂As₂₀S₃₈", "family": "selector and phase-change alloys", "design": {"base": "Ge", "second": "S", "second_percent": 38, "third": "As", "third_percent": 20, "fourth": null, "fourth_percent": 0}, "nominal_atomic_percent": {"As": 20.0, "Ge": 42.0, "S": 38.0}, "method": "One cell of this glass, which learned potentials quenched from the melt and DFT then relaxed. One cell's values scatter about the glass's. The melts were cooled under a load, which was chosen to bring six trial glasses near their measured densities. So fast a quench leaves more disorder than a real glass has, and the composition may really crystallise or unmix. VASP then calculated the cells in r²SCAN+rVV10 at one k-point, without spin. A cell counts as relaxed if no force is over 0.15 eV/Å. A learned potential proposes how the ions follow a strain or a field, and directions in which it slides are pinned. That can leave one cell's modulus a fifth too high. The moduli are Voigt's averages, an upper bound. Neighbours are counted within 0.4 Å of the sum of their covalent radii but not across four-membered rings, and their means are over the atoms. The mean bond length averages each kind of bond's median. The formation energy is from the elements' crystals and molecules, whose runs had their own cutoff and k-meshes, with no correction. The electrons' responses are plain r²SCAN's. The spectrum is of independent electrons on a finer mesh, with the empty bands raised by HSE06's shift. Tauc's line is fitted where α is 100,000 to 400,000 per cm. The index is at 1550 nm, from that spectrum alone. The index leaves out the defects' absorption, below the Tauc gap or under 0.25 eV in r²SCAN. A nearly gapless cell's index can be a fifth from the others'.", "check_against_measurements": {"summary": "Against measurements on chalcogenide films and glasses, this method's mean error, and its root-mean-square error in a change, were: density 3% low and 4% (32 cases, and 1 with no value); Young's modulus 14% low and 20% (32 cases); index 7% high and 11% (18 cases); dielectric constant κ 4% high and 24% (8 cases, and 2 with no value); Tauc gap 22% low and 29% (27 cases). Over amorphous materials of all sorts, they were 1% high and 2% for 50 bond lengths, and 1% high and 13% for 53 coordination numbers. Between like materials the Tauc gap did no better than predicting no change. There were too few cases to judge dielectric constant κ. No formation energy or thermal conductivity was compared.", "properties": {"density": {"bar": "met", "least_change_taken_as_resolved": "10%"}, "Young's modulus": {"bar": "missed, with an error in a change of 20%, against a bar of 13% and 44% for predicting no change", "least_change_taken_as_resolved": "22%"}, "refractive index": {"bar": "missed, with an error in a change of 11%, against a bar of 3.5% and 22% for predicting no change", "least_change_taken_as_resolved": "13%"}, "mean bond length": {"bar": "missed, with an error in a change of 2.7% among films, against a bar of 2% and 22% for predicting no change", "least_change_taken_as_resolved": "4%"}, "mean coordination number": {"bar": "missed, with an error in a change of 13% (15% among films), against a bar of 10% and 69% for predicting no change", "least_change_taken_as_resolved": "17%"}}, "failed": {"Tauc gap, between like materials": "an error in a change of 29%, against a bar of 9% and 24% for predicting no change"}}, "atoms_in_the_cell": {"As": 20, "Ge": 42, "S": 38}, "density_g_per_cm3": 3.959, "youngs_modulus_gpa": 35.456, "mean_coordination": 2.98, "mean_bond_length_angstrom": 2.37, "formation_energy_ev_per_atom": -0.107, "bulk_modulus_gpa": 25.619, "shear_modulus_gpa": 13.966, "failures": [], "structure_from_the_learned_potential": {"cubic_cell_side_angstrom": 13.441, "positions_angstrom": {"As": [[11.65, 5.771, 6.031], [6.414, 8.349, 7.233], [3.449, 8.578, 11.718], [12.094, 5.697, 1.854], [6.957, 0.917, 10.94], [3.099, 3.768, 9.114], [8.661, 10.739, 8.551], [3.533, 9.109, 4.609], [6.627, 4.996, 10.531], [1.866, 9.379, 9.945], [9.785, 5.688, 13.231], [13.097, 8.923, 3.739], [0.183, 10.02, 0.167], [11.525, 3.461, 5.159], [2.451, 9.126, 0.5], [10.986, 3.673, 2.748], [10.171, 3.857, 11.689], [2.206, 11.757, 10.501], [3.875, 1.363, 8.979], [4.55, 1.423, 11.424]], "Ge": [[11.089, 10.808, 8.81], [7.792, 3.146, 11.596], [1.142, 0.276, 8.781], [7.668, 11.306, 10.883], [4.533, 3.895, 11.124], [11.231, 0.971, 9.624], [0.645, 5.978, 6.376], [0.435, 3.317, 4.631], [8.349, 4.935, 6.87], [6.77, 0.783, 4.517], [6.412, 1.41, 8.587], [8.41, 10.008, 0.591], [12.304, 10.196, 5.673], [0.759, 4.911, 2.808], [1.562, 1.721, 3.179], [7.797, 12.842, 7.448], [0.353, 13.189, 2.176], [3.988, 1.998, 3.687], [3.538, 11.256, 1.125], [3.992, 11.77, 3.622], [0.67, 3.45, 10.034], [1.579, 7.593, 4.631], [11.641, 6.96, 3.881], [12.596, 0.58, 11.806], [3.803, 2.997, 0.673], [4.313, 10.823, 11.384], [10.763, 12.519, 1.335], [0.745, 12.134, 12.436], [6.684, 3.915, 8.324], [0.269, 12.225, 5.487], [8.837, 7.408, 7.006], [6.986, 7.723, 3.031], [7.818, 5.006, 1.019], [13.356, 9.069, 11.383], [5.451, 7.583, 5.108], [4.738, 5.17, 7.548], [10.245, 12.967, 4.784], [9.823, 8.023, 12.091], [8.88, 4.785, 3.235], [12.909, 5.651, 9.838], [10.394, 5.214, 9.599], [4.305, 12.19, 6.356]], "S": [[11.478, 10.318, 10.971], [1.784, 13.423, 6.537], [9.166, 6.996, 3.785], [12.254, 12.691, 8.311], [5.131, 0.247, 2.711], [7.61, 9.064, 12.116], [10.225, 8.807, 0.869], [4.856, 1.79, 5.712], [3.286, 10.041, 6.589], [4.947, 7.189, 8.513], [1.498, 11.65, 3.619], [8.809, 12.099, 0.064], [6.765, 11.968, 5.615], [11.275, 1.067, 0.116], [7.856, 3.818, 4.956], [9.406, 0.679, 6.515], [10.212, 10.744, 5.066], [0.868, 2.169, 11.828], [5.641, 11.021, 9.638], [12.34, 0.325, 4.639], [2.207, 13.076, 0.506], [4.702, 3.804, 2.657], [1.639, 3.968, 6.362], [13.008, 6.852, 11.753], [0.956, 6.693, 8.483], [12.882, 2.301, 8.506], [7.106, 9.885, 2.464], [4.525, 5.544, 5.362], [3.703, 4.948, 12.871], [9.242, 7.097, 9.321], [5.287, 11.665, 13.209], [7.081, 3.029, 0.309], [9.928, 3.719, 8.019], [6.256, 6.622, 1.226], [1.402, 3.208, 1.423], [12.213, 9.222, 7.667], [9.348, 0.22, 2.93], [2.308, 6.477, 2.818]]}}, "structure_relaxed_by_dft": {"cubic_cell_side_angstrom": 13.424, "positions_angstrom": {"As": [[11.646, 5.751, 5.974], [6.375, 8.368, 7.295], [3.386, 8.518, 11.65], [12.093, 5.693, 1.817], [6.92, 0.848, 10.961], [3.066, 3.763, 9.118], [8.641, 10.718, 8.427], [3.528, 9.137, 4.644], [6.633, 4.916, 10.516], [1.809, 9.374, 9.904], [9.726, 5.609, 13.212], [13.052, 8.921, 3.733], [0.212, 10.028, 0.165], [11.542, 3.447, 5.096], [2.445, 9.075, 0.472], [10.983, 3.664, 2.672], [10.199, 3.794, 11.653], [2.234, 11.748, 10.44], [3.843, 1.369, 8.975], [4.505, 1.379, 11.422]], "Ge": [[11.066, 10.835, 8.818], [7.814, 3.077, 11.584], [1.189, 0.349, 8.783], [7.659, 11.232, 10.788], [4.514, 3.873, 11.121], [11.235, 0.98, 9.65], [0.671, 5.954, 6.366], [0.489, 3.328, 4.606], [8.293, 4.965, 6.867], [6.778, 0.774, 4.481], [6.414, 1.34, 8.594], [8.409, 9.993, 0.56], [12.292, 10.186, 5.694], [0.789, 4.94, 2.817], [1.598, 1.717, 3.156], [7.777, 12.831, 7.379], [0.346, 13.217, 2.114], [4.006, 2.007, 3.686], [3.583, 11.21, 1.111], [3.924, 11.772, 3.616], [0.642, 3.489, 10.064], [1.594, 7.587, 4.618], [11.609, 6.958, 3.824], [12.627, 0.57, 11.818], [3.791, 3.014, 0.681], [4.311, 10.771, 11.333], [10.732, 12.462, 1.35], [0.806, 12.124, 12.42], [6.646, 3.842, 8.297], [0.314, 12.2, 5.474], [8.778, 7.452, 7.05], [6.975, 7.754, 3.036], [7.776, 4.943, 1.047], [13.296, 9.075, 11.368], [5.453, 7.567, 5.165], [4.71, 5.193, 7.624], [10.251, 12.994, 4.787], [9.845, 7.932, 12.086], [8.853, 4.746, 3.239], [12.866, 5.696, 9.81], [10.358, 5.222, 9.591], [4.251, 12.195, 6.429]], "S": [[11.419, 10.351, 10.99], [1.832, 0.018, 6.504], [9.118, 6.96, 3.862], [12.214, 12.687, 8.275], [5.144, 0.262, 2.681], [7.624, 9.011, 12.085], [10.207, 8.798, 0.911], [4.797, 1.724, 5.727], [3.186, 10.042, 6.611], [4.922, 7.203, 8.606], [1.49, 11.629, 3.557], [8.77, 12.113, 0.088], [6.755, 11.964, 5.554], [11.327, 1.066, 0.162], [7.79, 3.824, 4.961], [9.373, 0.738, 6.488], [10.212, 10.772, 5.07], [0.973, 2.119, 11.788], [5.625, 10.932, 9.569], [12.351, 0.319, 4.611], [2.276, 13.055, 0.498], [4.732, 3.825, 2.657], [1.649, 3.93, 6.398], [13.046, 6.854, 11.755], [0.969, 6.721, 8.464], [12.877, 2.311, 8.522], [7.072, 9.902, 2.444], [4.438, 5.574, 5.428], [3.697, 4.972, 12.863], [9.167, 7.102, 9.359], [5.323, 11.591, 13.155], [7.058, 2.957, 0.309], [9.952, 3.769, 7.947], [6.308, 6.66, 1.203], [1.397, 3.239, 1.41], [12.182, 9.214, 7.697], [9.33, 0.263, 2.938], [2.355, 6.503, 2.804]]}}, "run_times": ["melt and quench on a learned NEP in LAMMPS, and an anneal on PET-MAD-S 1.6, 6 runs (100 atoms): 1,179 to 1,339 s each on 4 vCPUs (AMD EPYC).", "r²SCAN+rVV10 relaxation in VASP, 6 runs (100 atoms): 351 to 1,205 s each on 16 vCPUs (AMD EPYC, Intel Xeon).", "r²SCAN response to a field in VASP, 4 runs (100 atoms): 1,543 to 3,035 s each on 16 vCPUs (AMD EPYC).", "r²SCAN+rVV10 force constants in VASP, 4 runs (100 atoms): 435 to 649 s each on 16 vCPUs (AMD EPYC).", "r²SCAN+rVV10 elastic constants in VASP, 6 runs (100 atoms): 647 to 1,105 s each on 16 vCPUs (AMD EPYC, Intel Xeon).", "HSE06 levels in VASP, 4 runs (100 atoms): 96 to 197 s each on 16 vCPUs (AMD EPYC, Intel Xeon).", "r²SCAN optical spectrum in VASP, 4 runs (100 atoms): 404 to 761 s each on 16 vCPUs (AMD EPYC)."]}